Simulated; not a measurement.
{"formula": "SrMg2NiF8", "space_group": "Cmmm", "property": "surface energy and band edges", "of": {"face": "(1 1 1)", "terminations": ["NiF2, with F at 0.65 Å beneath it as cut", "F, with Mg at 0.38 Å beneath it as cut"]}, "method": {"name": "r²SCAN+U (U = 2.4 eV on Ni) on a slab", "program": "dft"}, "notes": ["The cut breaks 7.6 Mg–F (1.95 to 2.08 Å), 5.1 Ni–F (2.00 to 2.11 Å) and 2.5 Sr–F (2.35 Å) bonds per nm², for the two new faces together.", "The slab's two sides differ, so its energy and stress are their means, and any pair of numbers is in the order of the terminations.", "With a U, the d or f electrons at a face may have several states, and no other was sought.", "The slab is bare and stoichiometric. A learned potential (PET-OMat) chose its cut and starting positions, from which r²SCAN+U relaxed it, with its middle held.", "The remaining notes are on the crystal's structure and ground state.", "In our tests on five chlorides and bromides, the gap in r²SCAN with a U was up to 1.5 eV too narrow. We have tested no fluoride, whose gap may be several eV too narrow.", "r²SCAN+U can choose the wrong magnetic order, or give one to a crystal that really has none."], "caution": "Some of these results are doubtful; see the notes after them.", "values": {"mean_surface_energy_J_per_m2": null, "ionisation_energy_eV": null, "electron_affinity_eV": null}, "structure": {"cell": {"a": 6.789, "b": 7, "c": 6.477}, "sites": [["Sr", "2a", 0, 0, 0], ["Mg", "4l", 0, 0.5, 0.2648], ["Ni", "2d", 0, 0, 0.5], ["F", "4i", 0, 0.3327, 0], ["F", "4j", 0, 0.3014, 0.5], ["F", "8o", 0.2129, 0, 0.2864]], "relaxed_in": "r²SCAN+U (U = 2.4 eV on Ni)", "starting_structure": "a calculated one from the Alexandria database", "slab": {"atoms": 72, "thickness_A": 23.4, "surface_cell": {"a": 4.88, "b": 8.11, "gamma": 88.9}}}, "ground_state": {"method": "r²SCAN+U", "program": "dft", "energy_above_hull_meV_per_atom": 94, "magnetic_order": "antiferromagnetic", "kind_of_order_is_decided_in_this_method": false}, "notes_on_the_results": {"notes": ["More than 3.5 Å below the face, neighbouring atoms move 0.5 Å against each other as the slab relaxes, so it may no longer be a piece of this crystal. So its figures are unreliable, and none is given as a value.", "The remaining notes are on the crystal's structure and ground state.", "The magnetic order is undecided, since the lowest states are too close to rank with confidence.", "The gap depends on the order: in r²SCAN+U and on the same k-points, another state, with a net moment of 2.0 μB per formula unit, has a gap that is 0.14 eV narrower."], "on_the_method": {"known_error": "None applies, since it gives no value."}}, "run_times": {"this_property": ["The learned potential PET-OMat, first guess at the structure, which DFT may not use (24 atoms): 10 s on 4 vCPUs (Intel Xeon).", "The learned potential PET-OMat, screening and relaxations of candidate slabs, 4 runs: from 2.0 min (at most 96 atoms, 1 face) to 8.1 min (at most 200 atoms, 5 faces) on 16 vCPUs (AMD EPYC), summing to 20 min.", "r²SCAN+U relaxation in a fixed cell, 7 runs (spin-polarised, cell with vacuum): from 35 s (72 atoms, 4 k-points, 6 steps) to 3.0 min (120 atoms, 4 k-points, 5 steps) on 16 vCPUs, summing to 12 min.", "r²SCAN+U single point, 14 runs (spin-polarised): from 9 s (24 atoms, 63 k-points) to 3.6 min (48 atoms, 15 k-points, cell with vacuum) on 16 vCPUs, summing to 14 min.", "r²SCAN+U single point with band energies, 3 runs (spin-polarised, cell with vacuum): from 65 s (120 atoms, 9 k-points, bands at 10 k-points) to 5.1 min (72 atoms, 15 k-points, bands at 29 k-points) on 16 vCPUs, summing to 10 min.", "r²SCAN+U single point with band energies, 2 runs (24 atoms, bands at 1 k-point, spin-polarised): 15 s (30 k-points) and 36 s (16 k-points) on 4 vCPUs.", "HSE06 single point, 3 runs (spin-polarised): from 33 s (24 atoms, 16 k-points) to 2.8 min (72 atoms, 4 k-points, cell with vacuum) on 16 vCPUs (AMD EPYC), summing to 5.6 min.", "Together these used 16 vCPU-hours.", "These runs were for 4 cuts of its faces together."]}}